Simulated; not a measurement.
{"property": "hyperfine couplings of a paramagnetic defect, as ESR and ENDOR would see them", "host": "zinc-blende GaAs", "formula": "GaAs", "defect": "B on a site of Ga next to a vacancy of Ga", "symbol": "B_Ga–v_Ga", "charge": -1, "spin_S": "1", "method": "Every coupling is calculated by DFT, and not measured, in the plane-wave PAW program VASP 6.6.1 (a patched build), with the tensors as in Szász, Hornos, Marsman and Gali (Phys. Rev. B 88, 075202). Each is under its method's name: the screened hybrid HSE06; DD-PBE0, an unscreened hybrid with a share of 1/ε∞ = 0.086 of exact exchange (with ε∞ from r²SCAN in our DFT code); the meta-GGA r²SCAN; or the GGA PBEsol. With less exact exchange a trapped carrier tends to spread further. The cell has 216 sites, on r²SCAN's lattice from our DFT code, with one mean-value k-point, a cutoff of 400 eV and the PAW files As_GW, B and Ga_GW. The starting structure and the spin came from an earlier search over sites, shapes and spins, in r²SCAN and HSE06 in our DFT code. HSE06 relaxed it at that spin, aiming at forces under 0.05 eV/Å. Each method was then made self-consistent at that one structure and spin, from HSE06's orbitals. To show the one k-point's error, which is probably smaller in the hybrids, PBEsol was also run on a 2×2×2 Monkhorst–Pack mesh. The contact term includes VASP's perturbative term for the core's polarisation at B, which VASP finds with a GGA's potential in every method. It leaves out the frozen core's polarisation at As and Ga. No quadrupole coupling is given for Ga, as the field gradient there depends too much on the PAW file or on spin–orbit coupling. No zero-field splitting is given, since this method can't give one for spins on heavier atoms or on separate anions. The calculation is scalar-relativistic, with no spin–orbit coupling, and so has no g shift and no orbital term. It has no vibrations either. Nuclear spins, moments and abundances are from EasySpin's table, after Stone (IAEA INDC(NDS)-0658 and 0650).", "lab_check": "For nuclei other than transition-metal guests' own, the method passed its check against 73 measured couplings of 45 centres: HSE06's median error in a coupling's size was 7%, with 65 within 30%. DD-PBE0's was 7%, r²SCAN's 10% and PBEsol's 19%. HSE06's median error in 16 measured quadrupole couplings' sizes was 8%, and 58 of 71 centres had the point group of their source's model. Signs weren't checked, and many of the measured values were read from abstracts or from others' tables. Another 8 measured centres have no finished calculation.", "known_error": "In tests in HSE06 on a few centres, the largest coupling of the atom with the most spin changed by up to 7% in a cell twice as large (5 centres, in SiC, AlN, Si₃N₄ and HfO₂), by up to 3% with a higher cutoff and finer grids (9 centres), and by under 1% when relaxed further (10). In the first two of those tests, weaker couplings changed by up to 11% and 6%. All of those were at the Γ point. For five more centres in smaller cells of InGaZnO₄, In₂O₃ and ZnO, three of them at a mean-value point, the higher cutoff and finer grids changed none by over 4%. In narrower gaps the spin reaches further, and the errors are larger: for Se⁺ in Si, in PBEsol, 512 sites on a mesh changed the nearest Si's coupling by about 20%, and a weaker one by over a factor of two. Each PAW file was tested on a few small radicals or free ions, against all-electron X2C in PySCF in the same functional, with the coupling's operator by our own code. Each isotope below has VASP's error in a for the worst test with s-like spin, and for the worst with pure p or d spin, whose a comes from polarisation alone, where there was such a test. Those errors are percentages of the all-electron HSE06 value, and a positive one lies on the side away from zero. With p or d spin, much of r²SCAN's and PBEsol's difference from HSE06 in a is this error in the core's treatment, so b and the atoms' spins compare the functionals more fairly. The field gradients weren't tested in that way. Quadrupole couplings of B, Zn, Ga, Ge and In may be somewhat off. Searching 61 defects again, with three times the random moves, found a lower state at 7 of their 183 stable charges (4%).", "definitions": "Couplings are for H = S·A·I, with the state's whole spin S, and include the sign of the isotope's magnetic moment. The isotropic part a is the contact term. The axial part b is half of the dipolar principal value of largest size, so an axial tensor has a + 2b along its axis and a − b across it. At g = 2, 28.0 MHz splits a line by 1 mT. Vzz is the electric field gradient's principal value of largest size, and η is |Vxx − Vyy|/|Vzz|. In the methods other than HSE06, b and Vzz are from the principal values whose axes lie nearest to HSE06's. An atom's spin is the net spin, in electrons, of all the space that is nearer to it than to any other atom, so a vacancy's is shared among its neighbours. The parts by angular momentum are those within its PAW sphere, which misses much of a diffuse orbital and can take in some of a neighbour's. Places are in Å from the defect's middle. They and the axes are in the Cartesian frame of the primitive cell below. A small v is a vacancy.", "structure_in_HSE06": {"in_words": "One B lies on a 4-fold site of Ga, with 4 As at 2.12 to 2.16 Å. A 4-fold site of Ga is empty, 4.04 Å from the B.", "atoms_as_element_x_y_z_spin": ["B 1.43 -1.43 0.00 0.01", "As 0.16 -0.16 -1.14 0.41", "As -2.67 2.67 -1.22 0.03", "As 2.67 -2.67 -1.25 0.03", "As 0.17 -2.66 1.26 0.00", "As 2.66 -0.17 1.26 0.00", "As -0.12 2.71 1.30 0.37", "As -2.71 0.12 1.31 0.37"]}, "spin_on_all_atoms_by_element": {"HSE06": {"As": 1.73, "B": 0.01, "Ga": 0.26}, "DD-PBE0": {"As": 1.69, "B": 0.01, "Ga": 0.3}, "r²SCAN": {"As": 1.73, "B": 0.01, "Ga": 0.27}, "PBEsol": {"As": 1.65, "B": 0.01, "Ga": 0.34}, "PBEsol on the mesh": {"As": 1.64, "B": 0.02, "Ga": 0.34}}, "isotopes": {"¹¹B": {"I": "3/2", "γ/2π_MHz/T": 13.663, "Q_barn": 0.04059, "natural_abundance_percent": 80.1, "tests_on_radicals": {"with s-like spin": {"all_electron_a_in_HSE06_MHz": 375, "VASP's_error_percent": {"HSE06": 1, "r²SCAN": 2, "PBEsol": 4}}, "with pure p spin": {"all_electron_a_in_HSE06_MHz": -22.0, "VASP's_error_percent": {"HSE06": 99, "r²SCAN": -81, "PBEsol": 5}}, "VASP's_error_in_b_in_HSE06_percent": 2}}, "⁷⁵As": {"I": "3/2", "γ/2π_MHz/T": 7.315, "Q_barn": 0.314, "natural_abundance_percent": 100.0, "tests_on_radicals": {"with s-like spin": {"all_electron_a_in_HSE06_MHz": 1127, "VASP's_error_percent": {"HSE06": 2, "r²SCAN": -3, "PBEsol": 3}}, "with pure p spin": {"all_electron_a_in_HSE06_MHz": -25.0, "VASP's_error_percent": {"HSE06": 43, "r²SCAN": 218, "PBEsol": -30}}, "VASP's_error_in_b_in_HSE06_percent": 1}}, "⁶⁹Ga": {"I": "3/2", "γ/2π_MHz/T": 10.248, "Q_barn": 0.171, "natural_abundance_percent": 60.108, "tests_on_radicals": {"with s-like spin": {"all_electron_a_in_HSE06_MHz": 1783, "VASP's_error_percent": {"HSE06": 1, "r²SCAN": -4, "PBEsol": 1}}, "with pure p spin": {"all_electron_a_in_HSE06_MHz": -310, "VASP's_error_percent": {"HSE06": 6, "r²SCAN": 39, "PBEsol": 2}}, "VASP's_error_in_b_in_HSE06_percent": 3}}}, "about_the_shells": "No symmetry was imposed on the runs. The approximate point group has those of the crystal's operations that keep the nearby atoms within 0.07 Å (0.2 Å in a flexible network, if its bonds match), and the main spins and their couplings within 15%, in HSE06 or on a mesh if one was run. Spins and tensors are averaged over it, since the supercell and its k-point often have less symmetry than the defect. Where they split like nuclei by more than that, the group found is too low. A shell is the nuclei of one element that lie about as far from the defect's middle and whose principal values match within about 5% of the largest, by symmetry or by chance. Its values are their mean, and its place, neighbours and axis are those of one of them. Only the defect's own atoms, those with the most spin and the most strongly coupled are given, and none that lies nearly as close to the defect's image in the next cell. The values are for one frozen structure, whose spin can be gathered on fewer atoms than ESR finds. A real centre that hops or tunnels between like distortions shows their average, and one on another of the host's sites may differ.", "approximate_point_group": "Cs", "shells": [{"nucleus": "¹¹B", "count": 1, "role": "the defect's own", "place_Å": "1.43 -1.43 0.00", "from_the_nearest_atom_with_the_most_spin_Å": 2.12, "neighbours": "4 As at 2.12 to 2.16 Å", "spin_on_each_atom": {"HSE06": 0.012, "DD-PBE0": 0.013, "r²SCAN": 0.009, "PBEsol": 0.015, "PBEsol on the mesh": 0.018}, "spin_in_its_sphere_in_HSE06": {"s": -0.001}, "isotropic_a_MHz": {"HSE06": -3.41, "DD-PBE0": -2.35, "r²SCAN": -2.7, "PBEsol": -1.29, "PBEsol on the mesh": -0.5}, "core's_part_of_a_in_HSE06_MHz": -0.1, "axial_b_MHz": {"HSE06": 0.63, "DD-PBE0": 0.55, "r²SCAN": 0.57, "PBEsol": 0.47, "PBEsol on the mesh": 0.56}, "principal_values_in_HSE06_MHz": [-4.11, -3.97, -2.15], "axis_of_b_in_HSE06": "0.68 -0.68 0.28", "quadrupole_coupling_eQVzz/h_MHz": {"HSE06": -0.31, "DD-PBE0": -0.33, "r²SCAN": -0.34, "PBEsol": -0.34, "PBEsol on the mesh": -0.39}, "η_in_HSE06": 0.08}, {"nucleus": "⁷⁵As", "count": 2, "caution": "Some of these results are doubtful; see the notes after them.", "place_Å": "-2.71 0.12 1.31", "from_the_nearest_atom_with_the_most_spin_Å": 3.78, "neighbours": "3 Ga at 2.44 to 2.46 Å", "spin_on_each_atom": {"HSE06": 0.369, "DD-PBE0": 0.312, "r²SCAN": 0.327, "PBEsol": 0.26, "PBEsol on the mesh": 0.233}, "spin_in_its_sphere_in_HSE06": {"s": 0.023, "p": 0.186}, "isotropic_a_MHz": {"HSE06": 227, "DD-PBE0": 182, "r²SCAN": 204, "PBEsol": 161, "PBEsol on the mesh": 139}, "axial_b_MHz": {"HSE06": 60.1, "DD-PBE0": 49.6, "r²SCAN": 53.2, "PBEsol": 39.9, "PBEsol on the mesh": 33.8}, "principal_values_in_HSE06_MHz": [347, 169, 165], "axis_of_b_in_HSE06": "0.62 0.56 -0.55", "quadrupole_coupling_eQVzz/h_MHz": {"HSE06": 58.8, "DD-PBE0": 39.0, "r²SCAN": 39.4, "PBEsol": 23.7, "PBEsol on the mesh": 10.5}, "η_in_HSE06": 0.09, "notes_on_the_results": {"caution": ["Between the one k-point and the mesh, PBEsol differs by over a third in this shell's quadrupole coupling, so every method is rough there."]}}, {"nucleus": "⁷⁵As", "count": 1, "role": "the one with the most spin in HSE06", "place_Å": "0.16 -0.16 -1.14", "neighbours": "1 B at 2.12 Å and 2 Ga at 2.50 Å", "spin_on_each_atom": {"HSE06": 0.411, "DD-PBE0": 0.348, "r²SCAN": 0.365, "PBEsol": 0.293, "PBEsol on the mesh": 0.269}, "spin_in_its_sphere_in_HSE06": {"s": 0.018, "p": 0.21}, "isotropic_a_MHz": {"HSE06": 167, "DD-PBE0": 129, "r²SCAN": 149, "PBEsol": 117, "PBEsol on the mesh": 107}, "axial_b_MHz": {"HSE06": 67.9, "DD-PBE0": 56.3, "r²SCAN": 60.1, "PBEsol": 46.1, "PBEsol on the mesh": 42.2}, "principal_values_in_HSE06_MHz": [303, 103, 95.9], "axis_of_b_in_HSE06": "-0.52 0.52 0.68", "quadrupole_coupling_eQVzz/h_MHz": {"HSE06": 44.8, "DD-PBE0": 32.3, "r²SCAN": 31.7, "PBEsol": 28.5, "PBEsol on the mesh": 21.1}, "η_in_HSE06": 0.25}, {"nucleus": "⁷⁵As", "count": 1, "place_Å": "2.67 -2.67 -1.25", "from_the_nearest_atom_with_the_most_spin_Å": 3.56, "neighbours": "1 B at 2.16 Å and 3 Ga at 2.49 Å", "spin_on_each_atom": {"HSE06": 0.028, "DD-PBE0": 0.027, "r²SCAN": 0.028, "PBEsol": 0.025, "PBEsol on the mesh": 0.028}, "spin_in_its_sphere_in_HSE06": {"s": 0.002, "p": 0.016}, "isotropic_a_MHz": {"HSE06": 17.9, "DD-PBE0": 16.2, "r²SCAN": 19.5, "PBEsol": 17.1, "PBEsol on the mesh": 18.9}, "axial_b_MHz": {"HSE06": 5.95, "DD-PBE0": 5.49, "r²SCAN": 5.82, "PBEsol": 4.9, "PBEsol on the mesh": 5.17}, "principal_values_in_HSE06_MHz": [29.8, 12.5, 11.5], "axis_of_b_in_HSE06": "0.65 -0.65 -0.38", "quadrupole_coupling_eQVzz/h_MHz": {"HSE06": 28.7, "DD-PBE0": 28.0, "r²SCAN": 28.9, "PBEsol": 24.1, "PBEsol on the mesh": 26.0}, "η_in_HSE06": 0.37}, {"nucleus": "⁷⁵As", "count": 2, "place_Å": "-5.65 -2.79 1.41", "from_the_nearest_atom_with_the_most_spin_Å": 6.87, "neighbours": "4 Ga at 2.45 to 2.48 Å", "spin_on_each_atom": {"HSE06": 0.042, "DD-PBE0": 0.043, "r²SCAN": 0.043, "PBEsol": 0.041, "PBEsol on the mesh": 0.032}, "spin_in_its_sphere_in_HSE06": {"s": 0.001, "p": 0.025}, "isotropic_a_MHz": {"HSE06": 9.07, "DD-PBE0": 6.85, "r²SCAN": 11.3, "PBEsol": 7.78, "PBEsol on the mesh": 6.72}, "axial_b_MHz": {"r²SCAN": 8.63, "PBEsol": 7.87, "PBEsol on the mesh": 5.73}, "principal_values_in_HSE06_MHz": [26.1, 0.76, 0.37], "axis_of_b_in_HSE06": "0.68 0.64 -0.35", "quadrupole_coupling_eQVzz/h_MHz": {"HSE06": 14.1, "DD-PBE0": 12.9, "r²SCAN": 13.0, "PBEsol": 10.8, "PBEsol on the mesh": 8.94}, "η_in_HSE06": 0.65}, {"nucleus": "⁷⁵As", "count": 2, "place_Å": "-5.65 0.02 4.22", "from_the_nearest_atom_with_the_most_spin_Å": 7.9, "neighbours": "4 Ga at 2.45 to 2.48 Å", "spin_on_each_atom": {"HSE06": 0.041, "DD-PBE0": 0.042, "r²SCAN": 0.042, "PBEsol": 0.041, "PBEsol on the mesh": 0.033}, "spin_in_its_sphere_in_HSE06": {"s": 0.001, "p": 0.024}, "isotropic_a_MHz": {"HSE06": 8.66, "DD-PBE0": 6.73, "r²SCAN": 11.2, "PBEsol": 7.68, "PBEsol on the mesh": 7.42}, "axial_b_MHz": {"HSE06": 8.12, "DD-PBE0": 8.17, "r²SCAN": 8.35, "PBEsol": 7.71, "PBEsol on the mesh": 5.75}, "principal_values_in_HSE06_MHz": [24.9, 0.7, 0.37], "axis_of_b_in_HSE06": "0.68 0.37 -0.63", "quadrupole_coupling_eQVzz/h_MHz": {"HSE06": 12.6, "DD-PBE0": 11.7, "r²SCAN": 11.9, "PBEsol": 10.1, "PBEsol on the mesh": 8.06}, "η_in_HSE06": 0.8}, {"nucleus": "⁷⁵As", "count": 2, "place_Å": "2.80 0.02 -4.22", "from_the_nearest_atom_with_the_most_spin_Å": 4.07, "neighbours": "4 Ga at 2.45 to 2.48 Å", "spin_on_each_atom": {"HSE06": 0.041, "DD-PBE0": 0.042, "r²SCAN": 0.042, "PBEsol": 0.041, "PBEsol on the mesh": 0.034}, "spin_in_its_sphere_in_HSE06": {"s": 0.001, "p": 0.024}, "isotropic_a_MHz": {"HSE06": 7.48, "DD-PBE0": 5.58, "r²SCAN": 9.82, "PBEsol": 6.65, "PBEsol on the mesh": 7.58}, "axial_b_MHz": {"HSE06": 8.13, "DD-PBE0": 8.14, "r²SCAN": 8.28, "PBEsol": 7.74, "PBEsol on the mesh": 6.14}, "principal_values_in_HSE06_MHz": [23.7, -0.82, -0.48], "axis_of_b_in_HSE06": "-0.65 0.37 0.66", "quadrupole_coupling_eQVzz/h_MHz": {"HSE06": 12.4, "DD-PBE0": 11.7, "r²SCAN": 11.9, "PBEsol": 10.4, "PBEsol on the mesh": 9.05}, "η_in_HSE06": 0.61}, {"nucleus": "⁶⁹Ga", "count": 2, "place_Å": "-1.38 -1.35 2.72", "from_the_nearest_atom_with_the_most_spin_Å": 4.32, "neighbours": "4 As at 2.44 to 2.50 Å", "spin_on_each_atom": {"HSE06": 0.009, "DD-PBE0": 0.01, "r²SCAN": 0.008, "PBEsol": 0.011, "PBEsol on the mesh": 0.015}, "spin_in_its_sphere_in_HSE06": {"s": -0.002, "p": 0.001, "d": 0.005}, "isotropic_a_MHz": {"HSE06": -19.6, "DD-PBE0": -10.8, "r²SCAN": -12.5, "PBEsol": -4.19, "PBEsol on the mesh": -2.59}, "axial_b_MHz": {"HSE06": 1.23, "DD-PBE0": 1.1, "r²SCAN": 1.02, "PBEsol": 0.91, "PBEsol on the mesh": 1.8}, "principal_values_in_HSE06_MHz": [-21.4, -20.1, -17.1], "axis_of_b_in_HSE06": "-0.52 0.61 -0.60"}], "agreement_between_methods": {"about": "Each is against HSE06. The overlap is 1 − Σ|s − s′|/Σ(|s| + |s′|) over all atoms, and is 1 where their spins are the same. The counts and the mean are over the shells above that have a principal value of 5 MHz or more in HSE06, and the mean is of the changes' sizes, in the principal value whose axis lies nearest to that of HSE06's largest.", "DD-PBE0": {"overlap_of_the_atoms'_spins": 0.91, "shells_with_the_same_sign_of_a": "7 of 7", "same_strongest_shell": true, "mean_change_in_the_largest_principal_value_percent": 16}, "r²SCAN": {"overlap_of_the_atoms'_spins": 0.93, "shells_with_the_same_sign_of_a": "7 of 7", "same_strongest_shell": true, "mean_change_in_the_largest_principal_value_percent": 13}, "PBEsol": {"overlap_of_the_atoms'_spins": 0.83, "shells_with_the_same_sign_of_a": "7 of 7", "same_strongest_shell": true, "mean_change_in_the_largest_principal_value_percent": 24}}, "host_crystal": {"space_group": "F-43m", "primitive_cell_Å": ["2.8340 -2.8341 0.0000", "-2.8340 0.0000 -2.8340", "2.8340 2.8341 0.0000"], "supercell_matrix": [[3, 6, 3], [3, 0, 3], [3, 0, -3]], "nearest_image_Å": 17}, "run_times": ["a rough start in PBEsol or PBEsol+U, an HSE06 relaxation, and the couplings in HSE06 and then in the three other methods, and in PBEsol on a mesh, in VASP (215 atoms): 7,649 s on 32 vCPUs (AMD EPYC)."]}